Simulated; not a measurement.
{"formula": "CsUO3", "space_group": "Pm-3m", "property": "refractive index and optical absorption", "method": {"name": "r²SCAN+U by independent particles, moved to HSE06's gap, without excitons, local fields, phonons or spin–orbit coupling", "program": "dft", "known_error": "We have no test on magnets, and in our tests on 54 other crystals with direct gaps over 1.2 eV, it missed the refractive index measured below the gap by 3% on average."}, "notes": ["In a magnet one shift for all transitions is crude, and those within an ion's own shell, which colour many such crystals, are missing. With uranium, spin–orbit coupling could lower the edge by anything from almost nothing to about 1.2 eV, and no value from this spectrum is corrected for that. If p, d or f levels of uranium form a band edge, spin–orbit coupling mixes them, which can brighten a weak or forbidden transition, though not one that parity forbids. r²SCAN+U misplaces the f levels of uranium, so the transitions from or to them are unreliable.", "Spin–orbit coupling, which is left out, splits a partly filled f shell, and may change the gap and this spectrum markedly.", "The onsets share the error of HSE06's gap. We have no test on such magnets, and in our tests on four magnetic dioxides of actinides HSE06 missed the measured gap by 0.3 eV on average.", "The remaining notes are on the crystal's structure and ground state.", "The ground state's moments on uranium are the spins alone, without the orbital moments that spin–orbit coupling brings. The real moments on uranium, and their order, may be quite different, or they may vanish.", "In our tests on UO₂, CeO₂ and CeF₃, the gap in r²SCAN+U was about 1 to 3 eV too narrow (against the measured gaps in Chen and Kaltsoyannis, J. Phys. Chem. C 126, 11426, 2022; Lukens et al., Chemical Science, 2023; and Itoh et al., Journal of Luminescence, 2009).", "With spin–orbit coupling a gap in r²SCAN+U is usually too narrow, so it needn't be nearer the real one than the gap without.", "r²SCAN+U can choose the wrong magnetic order, or give one to a crystal that really has none."], "structure": {"cell": {"a": 4.39}, "sites": [["Cs", "1a", 0, 0, 0], ["U", "1b", 0.5, 0.5, 0.5], ["O", "3c", 0, 0.5, 0.5]], "relaxed_in": "r²SCAN+U (U = 1 eV on uranium)", "starting_structure": "a calculated one from the Materials Project"}, "values": {"refractive_index_at_long_wavelengths": 2.1, "electronic_permittivity": 4.43, "refractive_index_at_589_nm": 2.16, "abbe_number": 26, "onset_of_direct_absorption_at_1_per_μm_eV": 4.6, "onset_above_band_gap_eV": 0.91, "onset_of_direct_absorption_at_10_per_μm_eV": 4.72, "direct_absorption_at_589_nm_per_μm": 0, "efficiency_of_an_ideal_solar_cell_0.5_μm_thick_by_direct_absorption_percent": 0.0}, "ground_state": {"method": "r²SCAN+U", "program": "dft", "energy_above_hull_meV_per_atom": 0, "magnetic_order": "antiferromagnetic"}, "notes_on_the_results": {"notes": ["Every transition is moved up by 1.32 eV, which makes the least direct gap 3.73 eV, as in HSE06. The band gap in HSE06 is 3.70 eV, and without phonons nothing is absorbed between the two.", "The transition across r²SCAN+U's least direct gap is forbidden or nearly so: its Kane energy 2|p|²/m is under 0.01 eV. The first transition at that point whose mean Kane energy is 1 eV or more lies 0.89 eV higher.", "Direct absorption that is under 1 per μm, but can still matter in a thick piece, begins at the least direct gap of 3.73 eV.", "Up to 11 eV, the mean ε₂, smoothed by 0.1 eV, has peaks of 4.1 at 5.0 eV, 6.7 at 6.7 eV and 4.3 at 7.7 eV."]}, "run_times": {"this_property": ["HSE06 single point, 2 runs (10 atoms, 4×4×4 k-mesh, spin-polarised): 28 to 42 s each on 16 vCPUs (Intel Xeon).", "PBEsol+U single point, 2 runs (10 atoms, 16 k-points, spin-polarised): 3 to 5 s each on 4 vCPUs.", "PBEsol+U search for the lowest filling of the orbitals (10 atoms, 16 k-points, spin-polarised, light settings): 11 s on 4 vCPUs (AMD EPYC).", "r²SCAN+U single point with independent-particle optics, 2 runs (10 atoms, 6×6×6 k-mesh, spin-polarised): 19 s (1 k-point for the optics, 40 empty bands) and 3.5 min (59 empty bands, k·p interpolation between the k-points) on 4 vCPUs (Intel Xeon).", "Together these used 35 vCPU-minutes."]}}